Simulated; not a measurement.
{"formula": "CaCN2", "space_group": "R-3m", "property": "doping limits", "method": {"name": "r²SCAN supercells of the charged native defects, at one k-point, corrected for their size, and set against HSE06's band edges", "program": "VASP 6.6.1, with our DFT code for the band edges and the permittivity, and pydefect 0.10.1 for the correction", "known_error": "Where two crystals' limits differed by 0.75 eV or more, the one with the lower value had reached the higher measured carrier density in 26 of 26 p-type pairs, mostly against three oxides, and 36 of 47 n-type ones, and in wide gaps the limits can be too hopeful by 0.7 eV or more."}, "notes": ["The limits are from vacancies of Ca, C and N; the vacancy of a whole CN₂ ion; interstitial Ca, C and N; the antisites N on Ca, N on C, Ca on N and C on N. Net charges are in brackets, with any spin. With its electrons paired, each is taken at its usual charges, or, if it has none, at growing charges of both signs, up to one that is too great for it, and beyond 4 only as far as its ions' full charges lead. Unpaired electrons are tried where one of those states has a level for them. A listed state needn't be the defect's stable one anywhere in the gap, and at a high charge may include carriers that the host traps beside it. No molecular ion was calculated as an interstitial. The supercell has 64 atoms, and its images lie 9.8 Å apart. There, at one mean-value k-point, away from Γ, VASP relaxed 69 defect structures with PBEsol, and then, with r²SCAN, each defect's best at each charge that it held. A relaxation stops, often at its first step in the second functional, once it is predicted to gain under 4 meV more in the first or 8 meV in the second, and that gain is counted. One that runs out of steps may have up to 50 meV left. The size correction (after Kumagai and Oba) uses a static permittivity of 6.1 to 10.3 by axis.", "A limit is the Fermi level at which the first of these native defects costs nothing, and says nothing of whether a dopant dissolves or is shallow.", "The remaining notes are on the crystal's structure and ground state.", "The gap in r²SCAN is typically 20 to 30% too narrow, by our tests."], "caution": "Some of these results are doubtful; see the notes after them.", "values": {"host_band_gap_eV": 4.82, "p_type_limit_above_valence_band_eV": 1.0, "n_type_limit_below_conduction_band_eV": 0.03, "growth_for_these_limits": "the best for each doping", "are_only_lower_bounds": true}, "structure": {"cell": {"a": 3.683, "c": 14.795}, "sites": [["Ca", "3a", 0, 0, 0], ["C", "3b", 0, 0, 0.5], ["N", "6c", 0, 0, 0.417]], "relaxed_in": "r²SCAN", "starting_structure": "a measured one from the Crystallography Open Database"}, "ground_state": {"method": "r²SCAN", "program": "our DFT code", "energy_above_hull_meV_per_atom": 0, "magnetic_order": "none"}, "notes_on_the_results": {"notes": ["Aligned by the mean electrostatic potential, HSE06's valence-band top lies 0.49 eV below r²SCAN's, and its conduction-band bottom 0.34 eV above r²SCAN's, whose gap is 3.99 eV with the supercell's settings. The chemical potentials are bounded by the crystal's competing phases, calculated in our DFT code with r²SCAN at 0 K, and by N₂ at 1000 K and 1 bar, with free energies from CODATA and the NIST-JANAF tables. Any lower form of its own formula is ignored.", "p-type limit: 1.00 eV, counted from the valence-band top into the gap. With the Fermi level there, the CN₂ vacancy (2+) costs nothing. This is in the growth that favours p-type doping most, with chemical potentials, counted from the elements at 0 K, of −2.04 eV for Ca, 0.00 eV for C and −1.03 eV for N, in equilibrium with elemental C and N₂ gas at 1000 K and 1 bar.", "In that growth, with the Fermi level at the valence-band top, the formation energies, in the order in which the donors would pin it, are −2.01 eV for the CN₂ vacancy (2+), −1.00 eV for the N vacancy (+), −1.17 eV for interstitial Ca (2+), −0.82 eV for Ca on N (3+), 0.09 eV for the CN₂ vacancy (+, spin 1/2), 0.63 eV for Ca on N (2+, spin 1/2), 3.06 eV for interstitial C (4+), 1.19 eV for N on C (+), 1.31 eV for interstitial Ca (+, spin 1/2), 4.31 eV for interstitial C (3+, spin 1/2), 5.11 eV for interstitial N (3+), 4.53 eV for interstitial N (2+, spin 1/2), 10.49 eV for N on Ca (3+), 4.39 eV for Ca on N (+), 9.02 eV for N on Ca (2+, spin 1/2), 4.90 eV for interstitial N (+) and 8.62 eV for N on Ca (+). Where a defect costs more at a greater charge, by these energies it never takes that charge with the Fermi level in the gap. For a lower form of interstitial N (+) there is only a rough estimate from PBEsol, by which it would pin the Fermi level later. Around the CN₂ vacancy (2+), its 6 nearest Ca (at first 3.26 Å away) move about 0.2 Å outwards, and its 6 nearest C (at first 3.68 Å away) move about 0.05 Å inwards, counted from where the ion's middle was.", "n-type limit: 0.03 eV, counted from the conduction-band bottom into the gap. With the Fermi level there, the Ca vacancy (2−) and C on N (−) cost nothing. The mean of this limit and that from DD-RSH-CAM's edge is too near zero to tell whether n-type doping is hindered. This is in the growth that favours n-type doping most, with chemical potentials, counted from the elements at 0 K, of −0.68 eV for Ca, −0.47 eV for C and −1.47 eV for N, in equilibrium with solid Ca₄(CN₂)N₂ from the Materials Project.", "In that growth, with the Fermi level at the conduction-band bottom, the formation energies, in the order in which the acceptors would pin it, are −0.06 eV for the Ca vacancy (2−), −0.03 eV for C on N (−), 0.48 eV for interstitial N (3−), 1.29 eV for interstitial N (2−, spin 1/2), 2.92 eV for the C vacancy (4−), 2.42 eV for the N vacancy (3−), 2.45 eV for the C vacancy (3−, spin 1/2), 3.61 eV for Ca on N (4−, spin 1/2), 1.98 eV for the N vacancy (2−, spin 1/2), 3.16 eV for Ca on N (3−), 3.04 eV for Ca on N (2−, spin 1/2), 4.65 eV for N on Ca (3−), 1.72 eV for the N vacancy (−, spin 1), 2.64 eV for interstitial N (−), 5.60 eV for N on Ca (2−, spin 1/2) and 4.19 eV for Ca on N (−, spin 1). Where a defect costs more at a greater charge, by these energies it never takes that charge with the Fermi level in the gap. For N on Ca (−) and N on Ca (5−) there is only a rough estimate from PBEsol, by which each would pin the Fermi level later. Around the Ca vacancy (2−), its 6 nearest N (at first 2.46 Å away) move about 0.4 Å outwards.", "HSE06 often falls short in a gap this wide. DD-RSH-CAM, a hybrid whose exact exchange follows the crystal's screening in r²SCAN, puts the band edges 6.2 eV apart, by our DFT code and without spin–orbit coupling. With its edges in place of HSE06's, the same defects would give a p-type limit of 1.91 eV and an n-type limit of 0.55 eV. In our tests on four oxides and nitrides, published n-type limits lay within about 0.2 eV of DD-RSH-CAM's, and three p-type ones between the two hybrids'.", "The N vacancy (3+), the N vacancy (2+), the CN₂ vacancy (3+), Ca on N (5+), Ca on N (4+) and the Ca vacancy (−) are left out, since each doesn't hold that charge here, and takes electrons from the valence band or from distant atoms. Whether a defect holds a charge was tested only in PBEsol or r²SCAN, so a state that is left out might be held with the Fermi level between r²SCAN's band edge and HSE06's. A hole or an electron in a wide orbital that is made of a band's own states is taken to move with that band's edge from r²SCAN to HSE06. The formation energies above include that change, which is 0.97 eV for N on Ca (3+).", "A self-trapped electron in the perfect crystal, which isn't counted here, costs nothing with the Fermi level 0.50 eV below the conduction-band bottom, so by this method it pins the Fermi level there first."]}, "run_times": {"this_property": ["Our DFT code, r²SCAN single point (4 atoms, 196 k-points): 3 s on 4 vCPUs (AMD EPYC).", "Our DFT code, HSE06 single point with band energies (4 atoms, 108 k-points, bands at 3 k-points): 8 s on 16 vCPUs (AMD EPYC).", "Our DFT code, r²SCAN single point with band energies (4 atoms, 320 k-points, bands at 4 k-points): 5 s on 4 vCPUs (AMD EPYC).", "Our DFT code, r²SCAN DFPT Γ-point phonons, permittivity and Born charges with their ground state (4 atoms, 196 k-points, further k-points of its own for the field's response): 13 s on 4 vCPUs (AMD EPYC).", "pydefect, finite-size charge corrections, 105 runs: 2 to 4 s each on 4 vCPUs, summing to 4.7 min.", "Our DFT code, r²SCAN DFPT permittivity and Born charges with their ground state (4 atoms, 196 k-points, further k-points of its own for the field's response): 7 s on 4 vCPUs (AMD EPYC).", "Our DFT code, RPA@r²SCAN dielectric matrix at one q-point with its ground state (4 atoms, 16 k-points, 520 empty bands, 150 eV screening cutoff): 4 s on 4 vCPUs (AMD EPYC).", "Our DFT code, DD-RSH-CAM single point (4 atoms, 108 k-points): 9 s on 16 vCPUs (AMD EPYC).", "Our DFT code, DD-RSH-CAM's screened stand-in single point with band energies (4 atoms, 108 k-points, bands at 3 k-points): 10 s on 16 vCPUs (AMD EPYC).", "Its runs, timed or not, include those on the perfect crystal, and any on an element, but not those behind its hull of competing phases."]}}